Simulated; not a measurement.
{"formula": "Ba2MnInSe5", "space_group": "Cmc2_1", "property": "electric field gradients and quadrupole couplings", "method": {"name": "r²SCAN+rVV10", "program": "dft", "known_error": "In our tests on 74 crystals, none a known magnet or with a U, 83 quadrupole couplings lay typically 10% from the measured ones, but small ones can be far off, and in four salts with nearly degenerate d orbitals Fe's Mössbauer splittings were mostly 1.6 to 3 times too large."}, "notes": ["The gradients are for atoms at rest. Vzz is the tensor's principal value of largest size. A coupling is the size of eQVzz/h, for the isotope's tabulated quadrupole moment Q (Stone, IAEA, INDC(NDS)-0833, 2021). A site's number counts its element's sites in the structure's order.", "Spin–orbit coupling is left out, which can move the gradients at and beside In. In our tests it moved some heavy elements' by next to nothing, and Bi's in Bi₂Se₃ by over half.", "The gradients are those of the magnetic state, whose order, uneven filling of the orbitals or slight distortion can give a site a gradient or an asymmetry that the structure's symmetry forbids. Where it makes a site's atoms differ, the largest is given. An NQR line leaves out the hyperfine field of that order, which would split it.", "The remaining notes are on the crystal's structure and ground state.", "Without a U, r²SCAN+rVV10 can turn an insulating sulfide or selenide with moments into a metal, as r²SCAN did GaV₄S₈ in our tests, though most such metals had no gap in HSE06 either.", "r²SCAN+rVV10 can give a metal moments that are too large, or that the real one lacks, and can choose the wrong order."], "caution": "Some of these results are doubtful; see the notes after them.", "structure": {"cell": {"a": 4.217, "b": 18.743, "c": 12.894}, "sites": [["Ba", "4a", 0, 0.1183, 0], ["Ba", "4a", 0, 0.1271, 0.3726], ["Mn", "4a", 0, 0.4402, 0.2517], ["In", "4a", 0, 0.2121, 0.6631], ["Se", "4a", 0, 0.0487, 0.6545], ["Se", "4a", 0, 0.2921, 0.0253], ["Se", "4a", 0, 0.3131, 0.3111], ["Se", "4a", 0, 0.3515, 0.6851], ["Se", "4a", 0, 0.5, 0.4162]], "relaxed_in": "r²SCAN+rVV10", "starting_structure": "a calculated one from the Alexandria database"}, "values": {"sites": {"Ba1": {"Vzz_1e21_V_per_m2": -6.49, "asymmetry": 0.7, "isotope": "137Ba", "quadrupole_coupling_size_MHz": 37.0, "highest_NQR_line_MHz": 19.9}, "Ba2": {"Vzz_1e21_V_per_m2": -4.81, "asymmetry": 0.95, "isotope": "137Ba", "quadrupole_coupling_size_MHz": 27.5, "highest_NQR_line_MHz": 15.7}, "Mn": {"Vzz_1e21_V_per_m2": 1.43, "asymmetry": 0.63, "isotope": "55Mn", "quadrupole_coupling_size_MHz": 11.4, "highest_NQR_line_MHz": 3.22}, "In": {"Vzz_1e21_V_per_m2": 4.3, "asymmetry": 0.63, "Vzz_axis": "at 73° to its shortest bond (to Se)", "isotope": "115In", "quadrupole_coupling_size_MHz": 80.2, "highest_NQR_line_MHz": 12.9}, "Se1": {"Vzz_1e21_V_per_m2": 3.23, "asymmetry": 0.76}, "Se2": {"Vzz_1e21_V_per_m2": -18.0, "asymmetry": 0.86}, "Se3": {"Vzz_1e21_V_per_m2": 6.55, "asymmetry": 0.96}, "Se4": {"Vzz_1e21_V_per_m2": 21.8, "asymmetry": 0.16}, "Se5": {"Vzz_1e21_V_per_m2": 11.6, "asymmetry": 0.52}}}, "ground_state": {"method": "r²SCAN+rVV10", "program": "dft", "energy_above_hull_meV_per_atom": 80, "magnetic_order": "ferromagnetic"}, "notes_on_the_results": {"notes": ["By Löwdin's projections, In's p orbital along the axis of Vzz holds 0.52 electrons, and the two across it 0.54 each on average. These counts move charge from anions to cations, so they compare only between sites with like neighbours, and to about 0.03 electron. In our tests an imbalance of under 0.2 electron followed the gradient poorly.", "At Ba1, Ba2, Mn, Se1, Se2, Se3, Se4 and Se5, a coarser mesh of k-points may change the gradient by up to a quarter, or by 0.04 × 10²¹ V/m² where it is small.", "Where the asymmetry is near 1, Vzz's sign and axis say little."]}, "run_times": {"this_property": ["r²SCAN+rVV10 single point with electric field gradients, 2 runs (18 atoms, spin-polarised): 2.4 min (180 k-points) and 3.9 min (432 k-points) on 16 vCPUs (AMD EPYC).", "r²SCAN+rVV10 single point (18 atoms, 192 k-points, spin-polarised): 3.1 min on 16 vCPUs (AMD EPYC).", "Together these used 2.5 vCPU-hours."]}}